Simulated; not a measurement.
{"formula": "CaBi15Ti12O48", "space_group": "P1", "property": "relaxed structure and formation energy", "method": {"name": "r²SCAN", "program": "dft", "known_error": "On oxides and halides in our tests, it missed measured formation enthalpies by 0.07 eV per atom and volumes by 1% on average. Its competing phases and elements may have used any of our builds. Put on one zero, their energies agreed within 0.13 meV per atom in nine of ten, but about one magnetic run in fifty ended in another state."}, "notes": ["A learned potential took the relaxation's first steps, and DFT finished it. No distortion of lower symmetry was looked for, except any that an order of spins or orbitals brings, so the crystal may be unstable against one.", "The values with spin–orbit coupling rest on a further run, with no atom moved and the spins started along c. All the others leave it out. In our tests on four compounds of Pb, formation energies lay 0.12 eV per atom below measured enthalpies on average without the coupling, and 0.03 below with it.", "The hull is built from a list of measured and predicted phases of these elements, in the same method. Most of those were relaxed by a learned potential and then loosely by DFT, which in a few left the potential's cell as it was.", "In our tests the cohesive energies of 22 transition metals missed by 0.4 eV per atom on average, and a compound carries its elements' errors in proportion.", "Without spin–orbit coupling, which lowers free atoms of Tl, Pb, Bi and Po, the cohesive energy is too high.", "A label such as Bi1 counts that element's sites, in the structure's order.", "Our list of phases has no other structure of this formula, so none was compared.", "r²SCAN can choose the wrong magnetic order, or give one to a crystal that really has none."], "caution": "Some of these results are doubtful; see the notes after them.", "values": {"formation_energy_eV_per_atom": -2.333, "energy_above_hull_meV_per_atom": 9, "cohesive_energy_eV_per_atom": 5.34, "band_gap_eV": 0.24, "density_g_per_cm3": 7.71, "volume_Å3_per_atom": 12.8, "magnetic_order": "ferromagnetic", "kind_of_order_is_decided_in_this_method": false, "net_moment_μB_per_formula_unit": 1.0, "formation_energy_with_spin_orbit_eV_per_atom": -2.236, "band_gap_with_spin_orbit_eV": 0.25, "dimensions_of_bonding": 3, "is_polar": true, "nearest_neighbours_Å": {"Ti–O": 1.74, "Bi–O": 2.19, "Ca–O": 2.36}, "neighbours": {"Ca": "8 O at 2.36 to 2.85 Å [1 more O at 3.14 Å]", "Bi1, Bi9 and Bi10": "8 O at 2.27 to 2.69 Å [more O from 3.08 Å]", "Bi2": "8 O at 2.23 to 2.89 Å [1 more O at 3.09 Å]", "Bi3, Bi4, Bi5, Bi6, Bi11, Bi12, Bi13 and Bi14": "6 O at 2.19 to 2.66 Å [more O from 3.19 Å]", "Bi7": "7 O at 2.24 to 2.84 Å [1 more O at 3.14 Å]", "Bi8 and Bi15": "7 O (6 at 2.26 to 2.53 and 1 at 2.88 to 2.94 Å) [more O from 3.15 Å]", "Ti1, Ti2, Ti7 and Ti8": "6 O at 1.84 to 2.17 Å [TiO₆ octahedron, uneven bonds, angles 80 to 102°]", "Ti3, Ti9 and Ti10": "6 O at 1.78 to 2.29 Å [TiO₆ octahedron, uneven bonds, angles 76 to 104°]", "Ti4, Ti5, Ti6 and Ti12": "6 O (5 at 1.74 to 2.06 and 1 at 2.36 to 2.52 Å) [TiO₆ octahedron, uneven bonds, angles 72 to 105°]", "Ti11": "6 O (5 at 1.75 to 2.07 and 1 at 2.59 Å) [TiO₆ octahedron, uneven bonds, angles 71 to 106°]", "O1, O2, O25 and O26": "2 Ti at 1.86 to 2.03 Å (150 to 155° apart) and 1 Bi at 2.35 to 2.44 Å", "O3, O4, O5, O6, O27, O28, O29 and O31": "4 Bi at 2.19 to 2.52 Å", "O7, O9, O24 and O33": "2 Ti (1 at 1.91 to 2.06 and 1 at 2.20 to 2.46 Å) and 2 Bi at 2.27 to 2.45 Å", "O8": "2 Ti at 1.89 and 2.59 Å, 1 Bi at 2.24 Å and 1 Ca at 2.36 Å", "O10, O12, O18, O20, O23, O36, O47 and O48": "2 Ti at 1.87 to 2.24 Å and 2 Bi at 2.28 to 2.57 Å", "O11 and O35": "2 Ti at 1.92 to 2.01 Å (142 to 145° apart), 1 Bi at 2.30 to 2.43 Å and 1 Ca at 2.36 to 2.43 Å", "O13": "2 Ti at 1.95 and 1.98 Å (159° apart), 1 Bi at 2.28 Å and 1 Ca at 2.79 Å", "O14 and O38": "2 Ti at 1.92 to 2.06 Å and 2 Bi (1 at 2.26 to 2.27 and 1 at 2.88 to 2.94 Å)", "O15, O16, O21, O22, O39, O40, O45 and O46": "1 Ti at 1.74 to 1.79 Å and 2 Bi at 2.45 to 2.66 Å", "O17, O42 and O44": "2 Ti (1 at 1.84 to 1.86 and 1 at 2.10 to 2.14 Å) (150 to 156° apart) and 2 Bi at 2.53 to 2.61 Å", "O19 and O41": "2 Ti at 1.86 to 2.06 Å (150 to 155° apart) and 2 Bi at 2.51 to 2.69 Å", "O30": "2 Ti at 1.85 and 2.49 Å, 1 Bi at 2.29 Å and 2 Ca at 2.69 and 2.85 Å", "O32": "2 Ti at 1.93 and 2.52 Å and 2 Bi at 2.28 and 2.45 Å", "O34": "2 Ti at 2.10 and 2.29 Å and 2 Bi at 2.23 and 2.35 Å", "O37 and O43": "2 Ti at 1.84 to 2.02 Å (148 to 161° apart), 1 Ca at 2.41 to 2.42 Å and 1 Bi at 2.84 to 2.89 Å"}, "shortest_distances_of_other_pairs_Å": {"Bi–Ti": 3.18, "Ca–Ti": 3.29, "Ca–Bi": 3.61, "Bi–Bi": 3.64, "Ti–Ti": 3.7}, "lowest_mixture_of_other_formulas": [{"formula": "Bi4Ti3O12", "space_group": "Aea2", "share_of_atoms": 0.667, "formation_energy_eV_per_atom": -2.29, "structure_is_from": "the Materials Project"}, {"formula": "CaBi4Ti4O15", "space_group": "Cmc2_1", "share_of_atoms": 0.316, "formation_energy_eV_per_atom": -2.535, "structure_is_by_analogy": true}, {"formula": "BiO2", "space_group": "C2/c", "share_of_atoms": 0.013, "formation_energy_eV_per_atom": -1.1, "structure_is_from": "the Materials Project"}, {"formula": "O2", "space_group": "C2/m", "share_of_atoms": 0.004, "formation_energy_eV_per_atom": -0.028, "structure_is_from": "the Materials Project"}], "energy_above_that_mixture_meV_per_atom": 9}, "structure": {"cell": {"a": 5.425, "b": 10.762, "c": 16.872, "alpha": 90.03, "beta": 80.9, "gamma": 90.23}, "sites": [["Ca", "1a", 0.0038, 0.0023, 0.0028], ["Bi", "1a", 0.1137, 0.4984, 0.7382], ["Bi", "1a", 0.125, 1.0024, 0.7324], ["Bi", "1a", 0.2386, 0.0103, 0.4483], ["Bi", "1a", 0.2385, 0.5104, 0.4466], ["Bi", "1a", 0.3193, 0.2575, 0.294], ["Bi", "1a", 0.3209, 0.7605, 0.2919], ["Bi", "1a", 0.4723, 0.2412, 0.0035], ["Bi", "1a", 0.481, 0.7456, 0.0048], ["Bi", "1a", 0.613, 0.2469, 0.7392], ["Bi", "1a", 0.622, 0.7451, 0.7367], ["Bi", "1a", 0.7356, 0.238, 0.4483], ["Bi", "1a", 0.7407, 0.7381, 0.4461], ["Bi", "1a", 0.8205, 0.4887, 0.2937], ["Bi", "1a", 0.8223, 0.9905, 0.2934], ["Bi", "1a", 0.9742, 0.5011, 0.0039], ["Ti", "1a", 0.0897, 0.7549, 0.8675], ["Ti", "1a", 0.0902, 0.2499, 0.864], ["Ti", "1a", 0.224, 0.2547, 0.6119], ["Ti", "1a", 0.2294, 0.7481, 0.6102], ["Ti", "1a", 0.4571, 0.4956, 0.1259], ["Ti", "1a", 0.4654, 0.9974, 0.1234], ["Ti", "1a", 0.5907, 0.4961, 0.8634], ["Ti", "1a", 0.5991, 0.9933, 0.8682], ["Ti", "1a", 0.7223, 0.4973, 0.6113], ["Ti", "1a", 0.7317, 0.9934, 0.6115], ["Ti", "1a", 0.9524, 0.2465, 0.1269], ["Ti", "1a", 0.9585, 0.755, 0.1229], ["O", "1a", 0.0358, 0.3988, 0.615], ["O", "1a", 0.0509, 0.9011, 0.6152], ["O", "1a", 0.0527, 0.1278, 0.3694], ["O", "1a", 0.0527, 0.628, 0.3677], ["O", "1a", 0.0514, 0.3781, 0.3686], ["O", "1a", 0.0529, 0.8784, 0.3678], ["O", "1a", 0.076, 0.7148, 0.9785], ["O", "1a", 0.0869, 0.2144, 0.9739], ["O", "1a", 0.1975, 0.7965, 0.7476], ["O", "1a", 0.1985, 0.2859, 0.7442], ["O", "1a", 0.2251, 0.8807, 0.0844], ["O", "1a", 0.2233, 0.3801, 0.0909], ["O", "1a", 0.2481, 0.1366, 0.1085], ["O", "1a", 0.263, 0.639, 0.109], ["O", "1a", 0.2854, 0.7184, 0.5055], ["O", "1a", 0.2878, 0.2156, 0.5074], ["O", "1a", 0.3491, 0.6047, 0.8423], ["O", "1a", 0.3464, 0.0973, 0.8319], ["O", "1a", 0.4128, 0.8476, 0.8766], ["O", "1a", 0.4195, 0.344, 0.8722], ["O", "1a", 0.41, 0.9723, 0.2273], ["O", "1a", 0.4106, 0.4745, 0.2296], ["O", "1a", 0.4456, 0.6084, 0.6461], ["O", "1a", 0.4462, 0.1012, 0.649], ["O", "1a", 0.5382, 0.3462, 0.6155], ["O", "1a", 0.5459, 0.8459, 0.6168], ["O", "1a", 0.5525, 0.1196, 0.3689], ["O", "1a", 0.5506, 0.3694, 0.3692], ["O", "1a", 0.554, 0.6193, 0.3679], ["O", "1a", 0.5329, 0.034, 0.9759], ["O", "1a", 0.5537, 0.8694, 0.3677], ["O", "1a", 0.5784, 0.5262, 0.9765], ["O", "1a", 0.699, 0.4627, 0.7452], ["O", "1a", 0.7198, 0.9567, 0.746], ["O", "1a", 0.7198, 0.8661, 0.0887], ["O", "1a", 0.7276, 0.3685, 0.0908], ["O", "1a", 0.7435, 0.1133, 0.109], ["O", "1a", 0.7617, 0.6094, 0.1073], ["O", "1a", 0.7832, 0.5303, 0.5067], ["O", "1a", 0.7867, 0.0299, 0.5073], ["O", "1a", 0.8435, 0.1402, 0.8428], ["O", "1a", 0.8534, 0.6425, 0.8416], ["O", "1a", 0.9062, 0.8986, 0.8851], ["O", "1a", 0.9155, 0.3966, 0.874], ["O", "1a", 0.9081, 0.2689, 0.2308], ["O", "1a", 0.9164, 0.7768, 0.2268], ["O", "1a", 0.9487, 0.6412, 0.6461], ["O", "1a", 0.9521, 0.137, 0.648]], "relaxed_in": "r²SCAN", "before_relaxation": {"source": "a guess, made by putting other elements into another crystal's structure, and relaxing or resizing it with learned potentials", "space_group": "P1", "cell": {"a": 5.458, "b": 10.817, "c": 16.769, "alpha": 89.97, "beta": 80.74, "gamma": 89.98}, "sites": [["Ca", "1a", 0, 0, 0], ["Bi", "1a", 0.1134, 0.4988, 0.7367], ["Bi", "1a", 0.1144, 0.9991, 0.7361], ["Bi", "1a", 0.2313, 0.0104, 0.4474], ["Bi", "1a", 0.233, 0.5108, 0.4464], ["Bi", "1a", 0.313, 0.2589, 0.2911], ["Bi", "1a", 0.3141, 0.7608, 0.2903], ["Bi", "1a", 0.478, 0.2418, 0.0011], ["Bi", "1a", 0.4824, 0.7488, 0.0016], ["Bi", "1a", 0.612, 0.2464, 0.7373], ["Bi", "1a", 0.6129, 0.7497, 0.7375], ["Bi", "1a", 0.7294, 0.2356, 0.4477], ["Bi", "1a", 0.732, 0.7351, 0.4467], ["Bi", "1a", 0.8145, 0.4863, 0.2911], ["Bi", "1a", 0.8155, 0.9879, 0.2919], ["Bi", "1a", 0.9833, 0.5011, 0.0011], ["Ti", "1a", 0.0878, 0.7533, 0.8659], ["Ti", "1a", 0.0915, 0.2487, 0.8664], ["Ti", "1a", 0.2206, 0.2507, 0.6132], ["Ti", "1a", 0.2207, 0.7494, 0.6126], ["Ti", "1a", 0.4645, 0.4977, 0.1216], ["Ti", "1a", 0.4663, 0.9973, 0.1216], ["Ti", "1a", 0.5904, 0.4975, 0.8652], ["Ti", "1a", 0.5933, 0.9978, 0.8681], ["Ti", "1a", 0.7195, 0.4977, 0.613], ["Ti", "1a", 0.7213, 0.9966, 0.6132], ["Ti", "1a", 0.9575, 0.2449, 0.1226], ["Ti", "1a", 0.9607, 0.7537, 0.1209], ["O", "1a", 0.0335, 0.3974, 0.6181], ["O", "1a", 0.0363, 0.8973, 0.6169], ["O", "1a", 0.0499, 0.1285, 0.3682], ["O", "1a", 0.0508, 0.629, 0.3676], ["O", "1a", 0.0521, 0.3792, 0.3671], ["O", "1a", 0.0516, 0.8796, 0.3671], ["O", "1a", 0.0775, 0.7173, 0.9797], ["O", "1a", 0.084, 0.2126, 0.9786], ["O", "1a", 0.1988, 0.7859, 0.7475], ["O", "1a", 0.2004, 0.2859, 0.7471], ["O", "1a", 0.2271, 0.8822, 0.083], ["O", "1a", 0.2344, 0.381, 0.0865], ["O", "1a", 0.2562, 0.1374, 0.1108], ["O", "1a", 0.2704, 0.6405, 0.1098], ["O", "1a", 0.2861, 0.7172, 0.5069], ["O", "1a", 0.287, 0.2173, 0.5074], ["O", "1a", 0.3533, 0.6072, 0.8452], ["O", "1a", 0.358, 0.1083, 0.8413], ["O", "1a", 0.4094, 0.8516, 0.8771], ["O", "1a", 0.4102, 0.3514, 0.8788], ["O", "1a", 0.4117, 0.9689, 0.2263], ["O", "1a", 0.4205, 0.4704, 0.2263], ["O", "1a", 0.4481, 0.6091, 0.6474], ["O", "1a", 0.4509, 0.1095, 0.6475], ["O", "1a", 0.5333, 0.3507, 0.6181], ["O", "1a", 0.5337, 0.8502, 0.6183], ["O", "1a", 0.5496, 0.1175, 0.3685], ["O", "1a", 0.5512, 0.3669, 0.3672], ["O", "1a", 0.5514, 0.617, 0.3679], ["O", "1a", 0.5516, 0.0298, 0.9789], ["O", "1a", 0.552, 0.8672, 0.3668], ["O", "1a", 0.5827, 0.5306, 0.9797], ["O", "1a", 0.7004, 0.4623, 0.7478], ["O", "1a", 0.7043, 0.9604, 0.7464], ["O", "1a", 0.7222, 0.8642, 0.0887], ["O", "1a", 0.7365, 0.3668, 0.0858], ["O", "1a", 0.7501, 0.1108, 0.1128], ["O", "1a", 0.7713, 0.6072, 0.1102], ["O", "1a", 0.7846, 0.5299, 0.5073], ["O", "1a", 0.7857, 0.0297, 0.5073], ["O", "1a", 0.8536, 0.1391, 0.8443], ["O", "1a", 0.8543, 0.6406, 0.8443], ["O", "1a", 0.9094, 0.8977, 0.8813], ["O", "1a", 0.9109, 0.3945, 0.8789], ["O", "1a", 0.9195, 0.2752, 0.2272], ["O", "1a", 0.9239, 0.7789, 0.2258], ["O", "1a", 0.9487, 0.6386, 0.6474], ["O", "1a", 0.9505, 0.138, 0.6473]]}}, "notes_on_the_results": {"notes": ["Through its 8 O, Ca shares faces with 1 Bi and 3 Ti, edges with 1 Bi and 2 Ti, and corners with 2 Ca, 3 Bi and 3 Ti. Through its 6 to 8 O, each Bi shares faces with 0 to 1 Ca and 0 to 2 Ti, edges with 0 to 1 Ca, 0 to 6 Bi and 0 to 4 Ti, and corners with 0 to 2 Ca, 1 to 3 Bi and 2 Ti. Through its 6 O, each Ti shares faces with 0 to 2 Ca and 1 to 2 Bi, edges with 0 to 1 Ca and 1 to 3 Bi, and corners with 0 to 1 Ca, 2 to 3 Bi and 5 to 6 Ti (Ti–O–Ti 142 to 161°).", "The formation energy is relative to fcc Ca, rhombohedral Bi, ω-Ti (lower in r²SCAN than its usual form) and O₂ molecules.", "The relaxed crystal is itself among the listed phases, one built by analogy with a form of NdBi₁₅Ti₁₂O₄₈.", "The magnetic order is undecided, since the lowest states are too close to rank with confidence.", "The gap depends on the order: in r²SCAN and on the same k-points, another state, with opposed spins and no net moment, has a gap that is 0.05 eV wider.", "Whether the band gap is direct is left open, since the calculated cell is nearly 2 copies of a smaller one, whose bands it folds together.", "Spin–orbit coupling changes the gap by at most a third, and on average narrows the direct gaps by under a third of the least one, so the bands are taken not to be inverted by it. Its band edges weren't searched for again with spin–orbit coupling, so its gap with that may be too wide.", "In r²SCAN, a gap as narrow as this crystal's is often half the real one, or less."]}, "run_times": {"relaxation_and_ground_state": ["The learned potential PET-MAD, first guess at the structure, which DFT may not use (76 atoms): 27 s on 4 vCPUs (Intel Xeon).", "r²SCAN single point, 26 runs: from 33 s (76 atoms, 16 k-points, light settings) to 7.0 min (152 atoms, 21 k-points, spin-polarised) on 16 vCPUs, summing to 58 min.", "r²SCAN relaxation (76 atoms, 42 k-points, spin-polarised, 22 steps): 10 min on 16 vCPUs (AMD EPYC).", "r²SCAN single point with band energies, 4 runs (76 atoms, spin-polarised): from 1.8 min (16 k-points, bands at 17 k-points) to 8.7 min (42 k-points, bands at 121 k-points) on 16 vCPUs (AMD EPYC), summing to 20 min.", "r²SCAN+SOC single point with band energies (76 atoms, 16 k-points, bands at 17 k-points): 7.3 min on 16 vCPUs (AMD EPYC).", "Together these used 25 vCPU-hours."]}}